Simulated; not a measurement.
{"formula": "Ti4Ni2O", "space_group": "Fd-3m", "property": "relaxed structure and ground state", "method": {"name": "PBE+D3", "program": "dft", "in_general": "The crystal is relaxed with density functional theory in a plane-wave PAW code, using PBE+D3, with spin. That is PBE, a GGA functional, with the D3(BJ) correction for dispersion forces. DFT starts from a learned potential's guess (PET-MAD or PET-OMat) where that lies near the starting structure, and from the starting structure too where the guess goes far. A few collinear magnetic orders are tried wherever a moment survives, and the relaxation keeps the starting symmetry unless such an order lowers it. All this is at 0 K, for perfectly ordered crystals, without zero-point energy, spin–orbit coupling or a Hubbard U."}, "values": {"volume_Å3_per_atom": 12.49, "density_g_per_cm3": 6.17, "formation_energy_eV_per_atom": -1.103, "band_gap_eV": 0.0, "magnetic_order": "antiferromagnetic", "net_spin_moment_μB_per_formula_unit": 0.0, "largest_atomic_spin_moment_μB": 0.14}, "structure": {"origin_choice": 2, "cell": {"a": 11.184}, "sites": [["Ti", "16c", 0, 0, 0], ["Ti", "48f", 0.4419, 0.125, 0.125], ["Ni", "32e", 0.2116, 0.2116, 0.2116], ["O", "16d", 0.5, 0.5, 0.5]], "relaxed_in": "PBE+D3", "starting_structure": "a measured one from the Crystallography Open Database", "before_relaxation": {"space_group": "Fd-3m", "origin_choice": 2, "cell": {"a": 11.328}, "sites": [["Ti", "16c", 0, 0, 0], ["Ti", "48f", 0.437, 0.125, 0.125], ["Ni", "32e", 0.209, 0.209, 0.209], ["O", "16d", 0.5, 0.5, 0.5]]}}, "measured": ["Measured at an unlisted temperature: a = 11.328 Å (Transactions of the Metallurgical Society of AIME 227, 674, 1963; COD 1527849). The relaxed volume is 3.8% smaller. In the measured cell, the relaxed fractional coordinates put every atom within 0.06 Å of its measured place."], "notes_on_the_results": {"notes": ["Relaxed Ti₄Ni₂O: space group Fd-3m, 28 atoms in the primitive cell, 12.49 Å³ per atom, 6.17 g/cm³", "Neighbours: Ti1 has 6 Ni at 2.44 Å and 6 Ti at 2.92 Å [icosahedron]. Ti2 has 2 O at 2.08 Å (144° apart), 4 Ni (2 at 2.59 and 2 at 2.92 Å) and 10 Ti (4 at 2.90, 2 at 2.92 and 4 at 2.99 Å). Ni has 9 Ti (3 at 2.44, 3 at 2.59 and 3 at 2.92 Å) and 3 Ni at 2.74 Å. O has 6 Ti at 2.08 Å [OTi₆ octahedron].", "Formation energy: −1.103 eV per atom, from ω-Ti (space group P6/mmm; PBE+D3 puts this form 15 meV per atom lower than hcp Ti), ferromagnetic fcc Ni (space group Fm-3m) and O₂ molecules.", "Magnetism: undecided, since the lowest states are too close to rank with confidence. One has a net moment of 0.8 μB per formula unit, and the results here are for another, which is antiferromagnetic, with no net moment. Spins are parallel out to 2.90 Å, and opposed in all of the Ni–Ti2 pairs at 2.92 Å and in all of the Ti2–Ti2 pairs at 2.99 Å. The pairs that O bridges at over 140° are Ti–O–Ti at 4.16 Å (180°), all opposed. The moments within atomic spheres, whose radii are about 0.4 of each atom's shortest bond and so grow with it, are Ti2 ±0.14, Ni ±0.07 μB. DFT often gives a metal weak moments that the real one lacks, so these may not be real.", "This is the lowest state found from 11 collinear starts. On the structure relaxed from parallel spins, rougher runs with fewer k-points give the states these energies in meV per magnetic atom: this order, −1.5; parallel, 0; no moments, +0.4. The list has only the lowest of the opposed orders. With the full k-points, and relaxed only where that promised a gain, this state lies 1.5 meV per magnetic atom below parallel spins. This order promised next to none, so its structure is the one to which the parallel start relaxed. The atoms that count as magnetic here are 3/4 of the Ti and all of the Ni.", "Band gap (PBE+D3): none, so it is a metal. The density of states at the Fermi level, averaged over about 0.1 eV, is 1.04 per eV per atom."]}, "run_times": {"this_calculation": ["PBE+D3 single point, 10 runs (28 atoms): from 17 s (5×5×5 k-mesh, light settings) to 61 s (5×5×5 k-mesh, spin-polarised, light settings) on 4 vCPUs (Intel Xeon), summing to 6.0 min.", "PBE+D3 single point, 6 runs (spin-polarised): from 14 s (28 atoms, 7×7×7 k-mesh) to 81 s (28 atoms, 5×5×5 k-mesh, light settings) on 16 vCPUs, summing to 4.2 min.", "PBE+D3 relaxation (28 atoms, 5×5×5 k-mesh, spin-polarised, 5 steps): 37 s on 16 vCPUs (Intel Xeon).", "PBE+D3 single point with band energies (28 atoms, 7×7×7 k-mesh, bands at 47 k-points, spin-polarised): 73 s on 16 vCPUs (Intel Xeon).", "s-dftd3, D3 dispersion energies at several volumes (28 atoms): 2 s on 4 vCPUs (AMD EPYC).", "Together these used 2.0 vCPU-hours."]}}